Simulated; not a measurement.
{"formula": "Cs3Lu2Cl9", "space_group": "R-3c", "property": "electric field gradients and quadrupole couplings", "method": {"name": "r²SCAN+rVV10", "program": "dft", "known_error": "In our tests on 74 crystals, 83 quadrupole couplings of various elements lay typically 10% from the measured ones, and within 25% four times in five, though small ones can be far off."}, "notes": ["The gradients are for atoms at rest. Vzz is the tensor's principal value of largest size. A coupling is the size of eQVzz/h, for the isotope's tabulated quadrupole moment Q (Stone, IAEA, INDC(NDS)-0833, 2021). A site's number counts its element's sites in the structure's order.", "Spin–orbit coupling is left out, which can move the gradients at and beside Lu. In our tests it moved some heavy elements' by next to nothing, and Bi's in Bi₂Se₃ by over half.", "The remaining notes are on the crystal's structure and ground state.", "The gap of a halide in r²SCAN+rVV10 is typically 25 to 35% too narrow, by our tests."], "values": {"sites": {"Cs": {"Vzz_1e21_V_per_m2": -1.75, "asymmetry": 0.49, "isotope": "133Cs", "quadrupole_coupling_size_MHz": 0.145, "highest_NQR_line_MHz": 0.03}, "Lu": {"Vzz_1e21_V_per_m2": 6.39, "asymmetry": 0.0, "isotope": "175Lu", "quadrupole_coupling_size_MHz": 539, "highest_NQR_line_MHz": 116}, "Cl1": {"Vzz_1e21_V_per_m2": -4.81, "asymmetry": 0.08, "Vzz_axis": "at right angles to c", "isotope": "35Cl", "quadrupole_coupling_size_MHz": 9.5, "highest_NQR_line_MHz": 4.75}, "Cl2": {"Vzz_1e21_V_per_m2": 3.34, "asymmetry": 0.5, "Vzz_axis": "towards a neighbouring Lu", "isotope": "35Cl", "quadrupole_coupling_size_MHz": 6.6, "highest_NQR_line_MHz": 3.43}}}, "structure": {"cell": {"a": 12.796, "c": 18.019}, "sites": [["Cs", "18e", 0.3387, 0, 0.25], ["Lu", "12c", 0, 0, 0.1491], ["Cl", "18e", 0.8456, 0, 0.25], ["Cl", "36f", 0.0052, 0.1758, 0.4142]], "relaxed_in": "r²SCAN+rVV10", "starting_structure": "a calculated one from the Open Quantum Materials Database"}, "ground_state": {"method": "r²SCAN+rVV10", "program": "dft", "energy_above_hull_meV_per_atom": 0, "magnetic_order": "none"}, "notes_on_the_results": {"notes": ["By Löwdin's projections, Cl1's p orbital along the axis of Vzz holds 1.85 electrons, and the two across it 1.79 each on average; Cl2's p orbital along the axis of Vzz holds 1.77 electrons, and the two across it 1.83 each on average. These counts move charge from anions to cations, so they compare only between sites with like neighbours, and to about 0.03 electron. In our tests an imbalance of under 0.2 electron followed the gradient poorly."]}, "run_times": {"this_property": ["r²SCAN+rVV10 single point with electric field gradients (28 atoms, 50 k-points): 17 s on 16 vCPUs (AMD EPYC).", "r²SCAN+rVV10 single point (28 atoms, 50 k-points): 27 s on 16 vCPUs (AMD EPYC).", "Together these used 12 vCPU-minutes."]}}